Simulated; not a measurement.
{"formula": "Ca3MnN3", "space_group": "Cmcm", "property": "relaxed structure and formation energy", "method": {"name": "r²SCAN", "program": "dft", "known_error": "On compounds other than oxides and halides in our tests, it missed measured formation enthalpies by 0.06 eV per atom and volumes by 1.6% on average. Its competing phases and elements may have used any of our builds. Put on one zero, their energies agreed within 0.13 meV per atom in nine of ten, but about one magnetic run in fifty ended in another state."}, "notes": ["A learned potential took the relaxation's first steps, and DFT finished it. No distortion of lower symmetry was looked for, except any that an order of spins or orbitals brings, so the crystal may be unstable against one.", "The hull is built from a list of measured and predicted phases of these elements, in the same method. Most of those were relaxed by a learned potential and then loosely by DFT, which in a few left the potential's cell as it was.", "In our tests the cohesive energies of 22 transition metals missed by 0.4 eV per atom on average, and a compound carries its elements' errors in proportion.", "A label such as Ca1 counts that element's sites, in the structure's order.", "The formation energy is relative to fcc Ca, antiferromagnetic δ-Mn (lower in r²SCAN than its usual form) and N₂ molecules.", "r²SCAN can choose the wrong magnetic order, or give one to a crystal that really has none."], "caution": "Some of these results are doubtful; see the notes after them.", "structure": {"cell": {"a": 8.338, "b": 10.185, "c": 5.011}, "sites": [["Ca", "4c", 0, 0.1078, 0.25], ["Ca", "8g", 0.2124, 0.384, 0.25], ["Mn", "4c", 0, 0.6995, 0.25], ["N", "4c", 0, 0.8745, 0.25], ["N", "8g", 0.1921, 0.6255, 0.25]], "relaxed_in": "r²SCAN", "before_relaxation": {"source": "a calculated one from the Materials Project", "space_group": "Cmcm", "cell": {"a": 8.365, "b": 10.221, "c": 5.02}, "sites": [["Ca", "4c", 0, 0.1076, 0.25], ["Ca", "8g", 0.2123, 0.3837, 0.25], ["Mn", "4c", 0, 0.6994, 0.25], ["N", "4c", 0, 0.8744, 0.25], ["N", "8g", 0.1924, 0.626, 0.25]]}}, "values": {"formation_energy_eV_per_atom": -1.044, "energy_above_hull_meV_per_atom": 0, "cohesive_energy_eV_per_atom": 4.45, "band_gap_eV": 0.45, "gap_is_direct": false, "least_direct_gap_eV": 0.71, "density_g_per_cm3": 3.39, "volume_Å3_per_atom": 15.2, "magnetic_order": "antiferromagnetic", "kind_of_order_is_decided_in_this_method": true, "net_moment_μB_per_formula_unit": 0.0, "dimensions_of_bonding": 3, "is_polar": false, "nearest_neighbours_Å": {"Mn–N": 1.77, "Ca–N": 2.38}, "neighbours": {"Ca1": "5 N (1 at 2.38, 2 at 2.51 and 2 at 2.57 Å) [CaN₅ square pyramid]", "Ca2": "5 N at 2.40 to 2.75 Å", "Mn": "3 N (2 at 1.77 and 1 at 1.78 Å) [MnN₃ trigonal plane]", "N1": "1 Mn at 1.78 Å and 5 Ca (1 at 2.38, 2 at 2.40 and 2 at 2.51 Å)", "N2": "1 Mn at 1.77 Å and 5 Ca at 2.47 to 2.75 Å"}, "shortest_distances_of_other_pairs_Å": {"Ca–Mn": 3.05, "Ca–Ca": 3.31}, "lowest_mixture_of_other_formulas": [{"formula": "Ca8Mn3N8", "space_group": "C2/m", "share_of_atoms": 0.775, "formation_energy_eV_per_atom": -0.987, "structure_is_from": "the Materials Project"}, {"formula": "Ca5MnN5", "space_group": "Pbcm", "share_of_atoms": 0.225, "formation_energy_eV_per_atom": -1.027, "structure_is_by_analogy": true}], "energy_above_that_mixture_meV_per_atom": -48}, "notes_on_the_results": {"notes": ["Through its 5 N, Ca1 shares edges with 8 Ca, and corners with 4 Ca (Ca–N–Ca 77 to 172°) and 5 Mn. Through its 5 N, Ca2 shares edges with 7 Ca and 1 Mn, and corners with 6 Ca (Ca–N–Ca 77 to 175°) and 3 Mn. Through its 3 N, Mn shares edges with 2 Ca, and corners with 11 Ca.", "Another structure of this formula, one built by analogy with a form of Ca₃FeN₃, in space group P6_3/m, lies 24 meV per atom above the crystal.", "The relaxed crystal is itself among the listed phases, one from the Materials Project, and the Materials Project or the COD lists a sample in its space group.", "The band gap is indirect, from a point near k = (0.53, 0, 0) to the zone-boundary point k = (0.5, 0.5, 0.5). The least direct gap lies at a point near k = (0.53, 0, 0). Here k is in the reciprocal axes of the conventional cell.", "Without a U, the gap in r²SCAN of a compound with moments on an open d shell can be several times too narrow."]}, "run_times": {"relaxation_and_ground_state": ["r²SCAN single point, 7 runs (14 atoms): from 8 s (90 k-points, light settings) to 24 s (90 k-points, spin-polarised, light settings) on 4 vCPUs (AMD EPYC), summing to 1.7 min.", "r²SCAN single point, 15 runs (spin-polarised): from 8 s (28 atoms, 48 k-points, light settings) to 25 s (14 atoms, 192 k-points, light settings) on 16 vCPUs, summing to 3.5 min.", "r²SCAN relaxation, 2 runs (14 atoms, 90 k-points, spin-polarised): 12 s (5 steps) and 18 s (4 steps) on 16 vCPUs (AMD EPYC).", "r²SCAN single point with band energies, 2 runs (14 atoms, 192 k-points, spin-polarised): 21 s (bands at 13 k-points) and 33 s (bands at 98 k-points) on 16 vCPUs (AMD EPYC).", "Together these used 85 vCPU-minutes."]}}